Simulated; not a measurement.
{"material": "amorphous SiO₂/largely crystalline HfO₂ with an oxide layer of 75% Ca and 25% Sc", "family": "dipole layers between amorphous silica and largely crystalline hafnia", "design": {"dopant": "Ca", "codopant": "Sc", "share": 25}, "added_cations_1e14_per_cm2": {"Ca": 5.44, "Sc": 1.81}, "method": "Learned potentials made this structure. NEP89 quenched the two films, and PET-MAD relaxed them, and then, with every mass set to 25 u, melted the middle of the stack at 5000 K, held it at 3200 K for 4.5 ps, cooled it to 1400 K in 9 ps and then to 100 K, and relaxed it. r²SCAN at 500 eV (PAW, Γ point, dipole correction) then relaxed it for up to 12 steps, towards 0.12 eV/Å. Atoms tagged 0 stayed where the potentials put them, and those tagged 2 moved as one body. The undoped stacks' and crystalline oxides' values were calculated beforehand in the DFT code, with the same PAW files. A threshold shift is the vacuum step of a blank, which is the same stack with a layer of HfO₂, less this stack's.", "check_against_measurements": "This method missed its check: for six elements, differences between mean shifts were 0.32 V off, where 0.25 was allowed and predicting no change gives 0.44. That supports a large change's direction, and not its size. The other quantities are unchecked. No measured shift was compared for Ca. Measured with Sc alone, in other stacks: −0.05 V for a whole film of its oxide, with fixed charge taken out (Adachi et al., ECS Transactions 11(4), 157, 2007).", "limits": "There is no silicon channel, gate metal or fixed charge, and the layer was put at the interface by hand. The potentials have no explicit long-range electrostatics. PET-MAD's energies favour large dipoles more than r²SCAN's do, so it probably exaggerates differences between layers. The slab's free faces can set its gap. The melt's height is fixed by an assumed volume for each oxide, which the added thickness mostly repeats.", "note": "This is one small glass. Its step scatters from glass to glass by 0.6 to 1.2 V, depending on the layer, so only the mean of many is a prediction. A state's shares are as the DFT code divides it among the atoms, and another division would give other shares.", "zero_of_the_shifts": "The blank only adds HfO₂ to HfO₂, which should shift nothing, yet its vacuum step lies 0.26 ± 0.05 V from that of the stack with no layer, for an unknown cause. So the zero of these shifts is unsure by about that much, and those from the blank were mostly more negative than the measured ones.", "threshold_shift_of_all_cells_V": {"mean": -0.64, "standard_error": 0.078, "cells": 128, "mean_from_the_stack_with_no_layer": -0.376}, "r2SCAN": {"vacuum_step_hafnia_less_silica_eV": -0.169, "slab_gap_eV": 3.187, "highest_filled_state_shares": {"Si": 0.02, "O": 0.96, "Hf": 0.01, "Ca": 0.01, "Sc": 0.0}, "lowest_empty_state_shares": {"Si": 0.4, "O": 0.56, "Hf": 0.0, "Ca": 0.04, "Sc": 0.0}, "threshold_shift_V": -1.235, "largest_force_left_eV_per_angstrom": 0.105, "dopants": {"Ca": {"effective_coordination_number": 4.22, "oxygen_bond_angstrom": 2.316, "share_of_its_oxygens_on_Si": 0.58, "share_of_its_oxygens_on_Hf": 0.54}, "Sc": {"effective_coordination_number": 5.61, "oxygen_bond_angstrom": 2.1, "share_of_its_oxygens_on_Si": 0.4, "share_of_its_oxygens_on_Hf": 0.5}}, "Si_O_Si_bridges": 40, "oxygens_on_one_Si": 15, "O_O_bonds": 0}, "structure_from_the_learned_potentials": {"cell_angstrom": [10.5, 10.5, 28.0], "elements": "Si O Si O O Si Si O Si O O O O Si O Si O O O O Si O Si O O Si Si Si O O O O Si O O Si O O O Si O O O Si O Si O O O O O O O Si Si O O O O O O O Si Si Si O Si O O Si O O O Hf O O O Hf Hf O Hf O O O O O O O O O O Hf O O O Hf O O O Hf O O O O O Hf O O O Hf O Hf O Hf Hf O Hf O O O O O Hf Hf O Hf Hf O O O Hf O Hf Hf O O Hf O O O Hf O Hf Hf O O Ca Ca O Ca O O O Sc O O O Ca Sc Ca Ca", "tags": "00001100011011111111101000011110101011010100110101001100111000000000110012211121221212212221111111212211222122122122121112221111221221122122211111111111111111111", "positions_angstrom": [[4.75, 7.036, 8.38], [2.42, 5.132, 5.634], [0.911, 1.338, 5.899], [9.968, 1.146, 5.13], [0.415, 3.64, 10.057], [7.442, 5.741, 9.067], [4.015, 5.354, 6.012], [6.361, 6.863, 8.59], [9.177, 10.267, 5.563], [0.984, 8.999, 9.559], [9.159, 1.14, 15.868], [8.077, 5.046, 7.732], [3.266, 2.44, 13.83], [4.752, 9.748, 12.273], [6.475, 4.63, 9.809], [8.193, 1.304, 10.494], [5.172, 2.584, 10.888], [7.922, 2.834, 10.959], [4.505, 0.813, 9.074], [3.862, 7.148, 9.76], [1.844, 3.594, 9.4], [4.184, 5.686, 7.62], [2.615, 6.228, 10.307], [8.884, 2.545, 7.844], [4.571, 6.675, 5.223], [6.017, 2.934, 5.986], [1.333, 4.062, 6.227], [6.42, 3.632, 11.06], [2.026, 6.671, 11.742], [5.975, 9.148, 11.311], [2.901, 4.658, 10.104], [9.097, 10.41, 7.203], [4.017, 1.572, 10.412], [2.568, 8.235, 5.243], [2.078, 0.988, 15.629], [8.727, 3.839, 6.871], [0.417, 2.341, 14.215], [7.07, 0.983, 9.409], [7.56, 3.459, 5.782], [7.151, 9.664, 12.36], [10.188, 4.301, 6.234], [6.363, 4.336, 12.472], [1.618, 2.688, 5.393], [0.97, 7.788, 8.595], [1.402, 6.382, 9.116], [9.404, 2.408, 14.882], [4.386, 8.223, 7.319], [2.545, 2.146, 9.998], [6.209, 0.022, 7.238], [9.634, 0.953, 9.726], [0.701, 8.116, 7.061], [10.209, 9.089, 5.042], [2.002, 3.91, 15.58], [2.007, 2.428, 14.801], [6.171, 10.5, 5.608], [0.667, 1.459, 7.498], [8.619, 6.272, 9.98], [7.691, 7.389, 15.304], [3.776, 0.36, 11.511], [5.818, 1.536, 5.147], [7.659, 10.104, 5.033], [1.819, 3.884, 7.749], [4.148, 8.184, 5.697], [5.887, 1.155, 8.348], [1.2, 8.951, 5.757], [4.926, 4.071, 5.594], [9.696, 1.158, 8.089], [5.078, 9.391, 5.107], [8.17, 0.25, 11.711], [8.715, 7.404, 14.036], [1.77, 10.483, 5.768], [5.759, 2.565, 7.557], [1.418, 7.712, 19.219], [4.283, 2.433, 22.543], [0.283, 9.436, 20.955], [6.661, 4.18, 19.205], [1.347, 5.902, 17.378], [5.256, 9.416, 18.809], [6.949, 7.682, 21.44], [1.442, 0.556, 19.312], [4.286, 5.931, 22.542], [3.14, 0.683, 22.965], [9.38, 4.004, 18.65], [5.582, 7.681, 22.912], [1.159, 9.673, 13.036], [0.285, 5.935, 20.954], [5.533, 9.435, 20.956], [9.16, 6.042, 17.188], [0.33, 4.182, 22.909], [8.059, 2.432, 21.151], [8.061, 5.933, 21.149], [2.661, 7.7, 17.443], [6.682, 7.742, 19.29], [3.847, 9.422, 17.238], [6.726, 0.653, 19.269], [5.223, 5.909, 18.862], [8.834, 5.896, 13.369], [9.418, 0.78, 18.805], [8.389, 4.183, 22.962], [10.444, 5.888, 18.831], [5.53, 2.434, 20.956], [3.141, 7.684, 22.964], [2.413, 7.542, 15.28], [1.394, 4.255, 19.339], [0.28, 2.432, 20.952], [9.535, 2.432, 22.539], [3.139, 4.183, 22.967], [8.306, 2.49, 13.706], [5.581, 4.182, 22.912], [9.538, 9.432, 22.543], [6.852, 2.288, 17.222], [9.534, 5.932, 22.54], [0.333, 0.684, 22.912], [1.988, 7.986, 13.391], [1.698, 4.183, 21.439], [2.811, 9.434, 21.152], [2.649, 4.162, 17.574], [5.534, 5.932, 20.955], [9.188, 9.317, 17.17], [1.333, 9.426, 17.263], [4.139, 4.138, 19.007], [8.392, 0.685, 22.967], [4.285, 9.433, 22.541], [6.948, 0.683, 21.441], [8.082, 8.534, 13.001], [0.044, 9.376, 18.821], [7.951, 7.682, 17.556], [10.288, 7.714, 14.388], [2.808, 2.434, 21.154], [2.812, 5.932, 21.152], [5.393, 2.436, 18.754], [5.581, 0.684, 22.914], [1.698, 0.682, 21.437], [2.684, 0.665, 17.584], [3.893, 5.918, 17.137], [8.06, 9.433, 21.159], [1.7, 7.683, 21.438], [4.022, 2.435, 17.098], [8.391, 7.68, 22.966], [0.332, 7.684, 22.911], [6.947, 4.183, 21.438], [9.369, 7.668, 19.1], [7.904, 0.52, 17.5], [0.072, 2.451, 18.958], [6.627, 9.434, 17.27], [4.124, 7.655, 18.98], [1.166, 0.179, 11.074], [5.427, 6.414, 15.481], [5.94, 10.394, 13.296], [0.261, 5.557, 15.465], [6.557, 6.096, 17.371], [3.847, 8.636, 12.954], [4.209, 0.726, 19.007], [7.64, 4.339, 13.995], [6.311, 4.367, 15.398], [1.459, 2.435, 17.613], [9.158, 3.845, 15.652], [5.13, 2.412, 15.036], [7.759, 4.347, 17.296], [0.257, 9.985, 15.293], [9.629, 4.905, 11.256]]}, "structure_after_r2SCAN": {"cell_angstrom": [10.5, 10.5, 28.0], "elements": "Si O Si O O Si Si O Si O O O O Si O Si O O O O Si O Si O O Si Si Si O O O O Si O O Si O O O Si O O O Si O Si O O O O O O O Si Si O O O O O O O Si Si Si O Si O O Si O O O Hf O O O Hf Hf O Hf O O O O O O O O O O Hf O O O Hf O O O Hf O O O O O Hf O O O Hf O Hf O Hf Hf O Hf O O O O O Hf Hf O Hf Hf O O O Hf O Hf Hf O O Hf O O O Hf O Hf Hf O O Ca Ca O Ca O O O Sc O O O Ca Sc Ca Ca", "tags": "00001100011011111111101000011110101011010100110101001100111000000000110012211121221212212221111111212211222122122122121112221111221221122122211111111111111111111", "positions_angstrom": [[4.75, 7.036, 8.38], [2.42, 5.132, 5.634], [0.911, 1.338, 5.899], [9.968, 1.146, 5.13], [0.428, 3.582, 10.025], [7.412, 5.719, 9.059], [4.015, 5.354, 6.012], [6.361, 6.863, 8.59], [9.177, 10.267, 5.563], [0.976, 8.985, 9.571], [9.134, 1.019, 15.574], [8.077, 5.046, 7.732], [3.258, 2.318, 13.526], [4.748, 9.683, 12.185], [6.396, 4.603, 9.71], [8.187, 1.318, 10.471], [5.184, 2.529, 10.837], [7.908, 2.865, 10.858], [4.493, 0.79, 9.031], [3.855, 7.13, 9.751], [1.858, 3.552, 9.381], [4.184, 5.686, 7.62], [2.615, 6.178, 10.249], [8.884, 2.545, 7.844], [4.571, 6.675, 5.223], [6.017, 2.934, 5.986], [1.333, 4.062, 6.227], [6.391, 3.626, 10.976], [1.972, 6.57, 11.667], [5.978, 9.127, 11.209], [2.924, 4.616, 10.06], [9.097, 10.41, 7.203], [4.012, 1.53, 10.382], [2.568, 8.235, 5.243], [2.097, 0.866, 15.354], [8.727, 3.839, 6.871], [0.416, 2.199, 13.922], [7.074, 0.97, 9.39], [7.56, 3.459, 5.782], [7.141, 9.631, 12.272], [10.188, 4.301, 6.234], [6.31, 4.361, 12.367], [1.618, 2.688, 5.393], [0.97, 7.788, 8.595], [1.417, 6.365, 9.056], [9.408, 2.294, 14.61], [4.386, 8.223, 7.319], [2.548, 2.112, 9.963], [6.209, 0.022, 7.238], [9.631, 0.957, 9.717], [0.701, 8.116, 7.061], [10.209, 9.089, 5.042], [2.001, 3.759, 15.309], [2.012, 2.293, 14.518], [6.171, 10.5, 5.608], [0.667, 1.459, 7.498], [8.569, 6.232, 9.995], [7.662, 7.255, 15.072], [3.775, 0.296, 11.442], [5.818, 1.536, 5.147], [7.659, 10.104, 5.033], [1.819, 3.884, 7.749], [4.148, 8.184, 5.697], [5.887, 1.155, 8.348], [1.2, 8.951, 5.757], [4.926, 4.071, 5.594], [9.696, 1.158, 8.089], [5.078, 9.391, 5.107], [8.142, 0.256, 11.673], [8.729, 7.329, 13.854], [1.77, 10.483, 5.768], [5.759, 2.565, 7.557], [1.412, 7.57, 18.95], [4.28, 2.289, 22.268], [0.28, 9.292, 20.679], [6.665, 4.043, 18.921], [1.353, 5.755, 17.118], [5.261, 9.28, 18.54], [6.946, 7.539, 21.165], [1.438, 0.421, 19.037], [4.282, 5.787, 22.266], [3.137, 0.539, 22.689], [9.388, 3.867, 18.377], [5.579, 7.537, 22.637], [1.176, 9.608, 12.926], [0.282, 5.791, 20.679], [5.53, 9.291, 20.681], [9.157, 5.908, 16.924], [0.327, 4.038, 22.634], [8.056, 2.289, 20.876], [8.058, 5.789, 20.874], [2.667, 7.562, 17.222], [6.68, 7.609, 19.024], [3.856, 9.281, 16.98], [6.726, 0.512, 18.99], [5.221, 5.763, 18.6], [8.882, 5.822, 13.193], [9.418, 0.659, 18.511], [8.386, 4.039, 22.687], [10.446, 5.752, 18.565], [5.527, 2.29, 20.68], [3.138, 7.54, 22.688], [2.454, 7.375, 15.078], [1.395, 4.108, 19.062], [0.277, 2.288, 20.676], [9.532, 2.288, 22.264], [3.136, 4.04, 22.692], [8.301, 2.435, 13.449], [5.578, 4.038, 22.637], [9.534, 9.288, 22.267], [6.851, 2.15, 16.948], [9.531, 5.788, 22.264], [0.33, 0.54, 22.636], [1.99, 7.91, 13.254], [1.695, 4.039, 21.163], [2.808, 9.29, 20.877], [2.651, 4.014, 17.316], [5.53, 5.788, 20.68], [9.188, 9.188, 16.906], [1.342, 9.294, 17.003], [4.139, 3.985, 18.746], [8.388, 0.541, 22.692], [4.282, 9.289, 22.266], [6.945, 0.539, 21.166], [8.1, 8.491, 12.851], [0.04, 9.248, 18.556], [7.949, 7.551, 17.312], [10.294, 7.641, 14.22], [2.805, 2.29, 20.878], [2.809, 5.788, 20.877], [5.393, 2.292, 18.483], [5.578, 0.541, 22.638], [1.694, 0.538, 21.162], [2.688, 0.526, 17.32], [3.894, 5.769, 16.893], [8.057, 9.289, 20.883], [1.697, 7.539, 21.163], [4.03, 2.3, 16.827], [8.388, 7.536, 22.691], [0.329, 7.54, 22.635], [6.944, 4.039, 21.163], [9.372, 7.534, 18.838], [7.895, 0.387, 17.23], [0.081, 2.317, 18.691], [6.628, 9.297, 17.002], [4.127, 7.514, 18.729], [1.15, 0.226, 11.078], [5.374, 6.268, 15.234], [5.923, 10.328, 13.226], [0.272, 5.44, 15.222], [6.553, 5.971, 17.114], [3.862, 8.535, 12.818], [4.206, 0.594, 18.737], [7.657, 4.278, 13.836], [6.313, 4.235, 15.2], [1.453, 2.288, 17.331], [9.192, 3.718, 15.402], [5.138, 2.285, 14.794], [7.751, 4.219, 17.067], [0.23, 9.893, 15.093], [9.682, 4.885, 11.193]]}, "run_times": ["melt and quench of 2 cells with the learned potential PET-MAD, 64 runs (161 atoms): 2,062 to 7,058 s each on 4 vCPUs (AMD EPYC, Intel Xeon).", "r²SCAN relaxation, 128 runs (161 atoms): 92 to 856 s each on 16 vCPUs (AMD EPYC, Intel Xeon).", "HSE06 single point, 4 runs (161 atoms): 427 to 442 s each on 16 vCPUs (AMD EPYC)."]}